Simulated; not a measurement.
{"formula": "CaTa2O6", "space_group": "Pnma", "property": "orbital make-up of the electronic states", "method": {"name": "r²SCAN, with Löwdin's projections of the states", "program": "our DFT code", "known_error": "In our tests on 61 crystals, our DFT code and VASP agreed within 0.05 eV on a centre and 1 point on a share nine times in ten, but another choice of orbitals often changes a share by 10 to 60% of itself, and typically moves a centre by 0.1 eV, or by 0.3 for an early metal's d and 0.7 for a metal's p."}, "notes": ["Our DFT code projects the states on free atoms' orbitals, made orthogonal by Löwdin's method, and our own script averages over energy, so counts and shares are approximate.", "A shell's centre is the mean energy of the middle 80% of its filled states, over all its element's atoms, and its marks are the means around their 10% and 90% points. Its count includes its share of the bonds, so a formally empty shell has one too.", "What a shell has below the lowest energy that is counted, as in the 2s bands of N, O and F, is left out, so its count can be short.", "Energies are from the valence-band top, and states are counted down to −12 eV. A shell may have gaps between its marks, so its centre is a mean and needn't be a level. Weight in a distant band can pull a mark far out, and the centre too.", "The shares of the highest filled and the lowest empty state are means over any states that are degenerate with them. Those within 0.3 eV can differ, since a flatter band nearby can outweigh that state.", "The rest of the states lies in shells that aren't named, such as most elements' outer s, or in no orbital, as between the atoms. Most metals' empty p shells aren't projected on, so their neighbours' counts and shares take in part of that weight.", "The empty d shell of Ca is projected on for the shares, and not for the counts.", "The d shell of Ca is wide enough to take in part of the neighbours' states, so its weight in the filled states can be too high.", "These states are calculated without spin–orbit coupling, which would split Ta 5d.", "The remaining notes are on the crystal's structure and ground state.", "In a wide-gap oxide of Ti, V, Nb, Ta, Mo or W, the gap in r²SCAN is typically 0 to 15% below the measured edge of absorption, by our tests."], "values": {"filled_shells": {"Ta 5d": {"electrons_per_atom": 2.3, "centre_eV": -3.43, "lower_mark_eV": -4.7, "upper_mark_eV": -1.4}, "O 2p": {"electrons_per_atom": 5.0, "centre_eV": -1.99, "lower_mark_eV": -4.3, "upper_mark_eV": -0.3}}, "shares_within_0.3_eV_of_the_valence_band_top_percent": {"O 2p": 96, "Ta 5d": 1, "Ca 3d": 1, "the rest": 1}, "shares_within_0.3_eV_of_the_conduction_band_bottom_percent": {"Ta 5d": 89, "O 2p": 8, "Ca 3d": 1, "the rest": 2}, "shares_of_the_highest_filled_state_percent": {"O 2p": 97, "Ca 3d": 1, "Ta 5d": 1, "the rest": 1}, "shares_of_the_lowest_empty_state_percent": {"Ta 5d": 92, "O 2p": 6, "Ca 3d": 1, "the rest": 1}}, "structure": {"cell": {"a": 11.093, "b": 7.505, "c": 5.363}, "sites": [["Ca", "4c", 0.0419, 0.25, 0.0416], ["Ta", "8d", 0.1411, 0.5056, 0.538], ["O", "4c", 0.1449, 0.25, 0.4479], ["O", "4c", 0.378, 0.25, 0.1631], ["O", "8d", 0.0241, 0.5406, 0.2712], ["O", "8d", 0.2122, 0.061, 0.8704]], "relaxed_in": "r²SCAN", "starting_structure": "a measured one from the Crystallography Open Database"}, "ground_state": {"method": "r²SCAN", "program": "our DFT code", "energy_above_hull_meV_per_atom": 0, "magnetic_order": "none"}, "run_times": {"this_property": ["Our DFT code, r²SCAN single point with density of states, 2 runs (36 atoms, 60 k-points, 440-point k-mesh for the density of states): 81 to 86 s each on 16 vCPUs (AMD EPYC).", "Of these, the runs added for the analysis of the shells used 23 vCPU-minutes.", "Of these, the runs added for the analysis of the band edges used 22 vCPU-minutes."]}}